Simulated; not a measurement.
{"subject": "anatase TiO₂ with F on 1.56% of the O sites (9.1×10²⁰ cm⁻³)", "series": ["Dopants on 1.56% of the O sites of anatase TiO₂ (9.1×10²⁰ cm⁻³)", "F on O in anatase TiO₂"], "host": {"name": "anatase TiO₂", "space_group": "I4_1/amd", "conventional_vectors_ang": {"a": [3.778, 0.0, 0.0], "b": [0.0, 3.778, 0.0], "c": [0.0, 0.0, 9.58]}, "about": "Its lattice was relaxed beforehand in our DFT code, with r²SCAN.", "conduction_edge_at": "Γ", "valence_edge_at": "0.86 of the way from Γ to X"}, "cell": {"about": "One neutral dopant in a periodic cell with the undoped lattice, so the dopants form an ordered array, all of them substitutional, with no pairs, clusters or compensating defects. It doesn't show whether so much can be dissolved, or how much of it would be active in a real sample. In particular, one neutral dopant can't form a negative DX centre by taking another's electron.", "formula": "Ti32O63F", "nearest_dopants_apart_ang": 10.7, "vectors_ang": [[-7.555, -7.555, 0.0], [7.555, -7.555, 0.0], [0.0, -7.555, 9.58]]}, "structure": {"method": "r²SCAN in VASP 6.6.1 (our patched build), on a k-mesh of 3×3×3, through Γ, with our own optimiser. PBEsol first relaxed 6 starts with no symmetry in a cell of 96 atoms: the dopant on its site, with its neighbours moved out or in, with a bond broken in either of two ways, and shaken. r²SCAN then relaxed the lowest few there, each with the symmetry that it nearly had, and the best once more with no symmetry and a bond stretched. A form with less symmetry is taken only if it's lower by about 0.03 eV. In r²SCAN, a dopant whose valence differs from the replaced atom's began with a moment, and unless one is given lost it, or was lower without it. A hybrid's own relaxation, which wasn't run, might trap a carrier that this leaves free.", "site": "O site, beside 3 Ti", "point_group": "mm2", "keeps_the_site's_symmetry": true, "dopant's_move_ang": 0.1, "bonds_ang": ["Ti 2.053", "Ti 2.053", "Ti 2.206"], "the_replaced_atom's_bonds_ang": ["Ti 1.932", "Ti 1.932", "Ti 1.988"], "atoms_near_the_dopant_ang": ["F 0.000 0.000 0.000", "Ti 0.000 2.025 0.332", "Ti 0.000 -2.026 0.332", "Ti 0.000 0.000 -2.205", "O 0.000 1.846 -1.624", "O 0.000 -1.846 -1.624", "O 1.880 1.876 0.706", "O 1.880 -1.876 0.706", "O -1.881 1.876 0.706", "O -1.881 -1.876 0.706", "O 0.000 -1.910 2.300", "O 0.000 1.910 2.300", "O 1.896 0.000 -2.500", "O -1.896 0.000 -2.500", "O 1.880 0.000 3.104", "O -1.880 0.000 3.104", "O -3.776 0.000 -0.105", "O 3.776 0.000 -0.105", "O 0.000 -3.799 -0.084", "O 0.000 3.799 -0.084", "Ti 1.893 -1.888 2.704", "Ti -1.893 1.888 2.704", "Ti -1.893 -1.888 2.704", "Ti 1.893 1.888 2.704", "O 0.000 0.000 -4.077"]}, "lattice_strain": {"method": "r²SCAN in VASP 6.6.1 (our patched build): the doped cell's stress, less the undoped cell's and corrected for the plane waves' cutoff and the forces left on its atoms, over the host's stiffness. This is the strain that would free the cell, to first order, averaged over the dopant's orientations. It includes the free carriers' own effect. The bands below are at the undoped lattice, and the gap's further change is the undoped host's under this strain, in r²SCAN.", "known_error": "Against measured lattices, for 17 dopants in Si, Ge, diamond, GaAs, GaSb and two oxides, the median error in the strain over the dopants' density was 0.25 Å³, or 9%, with every sign right, which passed our check. In those oxides, Nb's in SrTiO₃ was 1% too large, and Sn's in In₂O₃ 37% too small. It has no layered host.", "mean_linear_strain_percent": 0.053, "by_axis_percent": {"across c": 0.234, "along c": -0.309}, "linear_strain_over_the_dopants'_density_ang3": 0.58, "gap's_further_change_eV": -0.024}, "bands": {"method": "Each method is a self-consistent run in VASP 6.6.1 (our patched build) on the structure above, with a Gaussian smearing of 0.08 eV and no spin–orbit coupling. Our own script unfolds its orbitals by projecting them on the host's Bloch states. A doped cell's band edge is where most of the weight of the host's edge state has gone, so the dopant's own states may lie in the gap beyond it. Where the dopant splits degenerate states, an edge or valley is the mean of those that fold onto one k-point of the cell. Changes are from the same cell with no dopant, and an edge's own shift is against the mean potential at the cores of the host's atoms beyond the dopant's neighbours. A share on an atom is that of the weight within all the atoms' spheres. Carriers count as free where over half of their orbital (or 35%, if that gives a whole number of them) lies on the host's few states nearest the edge, or nearly all on its nearest dozen, and the edge itself holds some. Two filled orbitals that share one such state evenly count as one. The plane waves reach 430 eV, with the PAW files F, O_GW and Ti_sv. The undoped host's Fermi surface for that many carriers comes from fine k-meshes of its primitive cell, in the same method, at 0 K, and gives the rigid bands' values. The unfolded band's shift and slope at 4 pairs of k-points then give the values with the dopant, and those with the same carriers in a uniform background in its place. Those points lie away from the array's Bragg planes, on HSE06's surface for the nearest of 0.5, 1, 2 or 3 carriers in the cell. An ordered array also slows an orbital just by mixing in the host's states that it folds nearby, as a random alloy wouldn't. So the slope is divided by that which the same mixture of up to 14 of the nearest would have in the rigid bands. The Fermi level and the edges keep the array's repulsion between those states, except among nearly level ones, whose mean is taken. The optical mass is ne²/ε₀ωp², with ωp unscreened, so a measured plasma edge lies lower by about √ε∞. It has no enhancement by phonons. None of these functionals has the carriers' dynamical screening, which narrows a real doped crystal's gap, and only the hybrid has part of their exchange. The array folds host states near the conduction edge onto each other, and the dopant's self-consistent potential mixes them. The scattering potential is the root-mean-square matrix element between those that first become nearly level, about 0.12 eV from the edge and 0.66 Å⁻¹ apart, times the cell's volume. Where a second band is nearly level at the same wavevector, the mean includes the element with it too, which may be zero by symmetry. In the Born approximation the rate of scattering between them goes as its square. It isn't a mobility, and says nothing of scattering between other states. It's left out where the dopant mixes them strongly with further levels.", "known_error": "The masses missed our check against measured plasma energies: for 10 pairs of host and dopant, HSE06's median error was 32%, and the meta-GGAs' 19 to 34%. In HSE06, Mo in In₂O₃ got no mass, and counts as a miss. P in Ge was within 1%, Sn in In₂O₃ about 10% too light, C in GaAs 45% too heavy, and Nb in SrTiO₃ 65% too light. Two labs' masses for Al in ZnO themselves differ by a factor of 1.8. The rise of the absorption edge, or of the Fermi level over the valence edge, missed our check: for 10 donors in oxides and GaN, HSE06's was always above the measured one, by a median of 0.24 eV, or 82%, and the meta-GGAs' by 0.23 to 0.29 eV. It had the right order in 39 of the 41 pairs of one lab's samples that differ by over 0.05 eV. The gap's narrowing by carriers missed our check: for Si in β-Ga₂O₃ and Zn in GaAs, HSE06 gave only about 12% of that inferred from measurements, and the meta-GGAs about 5%. In our tests on F in ZnO and Al in Si, a cutoff of 620 eV with finer grids moved the meta-GGAs' change of gap, Fermi level and mass by at most 1%. For Al in 54 atoms of Si, a finer k-mesh moved HSE06's by 3%, 1% and under 1%. The array's shape matters. For 147 dopants in two shapes of cell, scaled to one concentration, r²SCAN's change of gap differed by a median of 0.012 eV (28% of it), and for one in ten by over 0.04 eV, or more than its own size. Between two shapes of cell, for 120 donors and acceptors in r²SCAN, the dopant's effect on the Fermi level differed by a median of 0.006 eV (2% of its depth), and for one in ten by over 0.04 eV (9%). Its effect on the mass differed by under 4% of the mass for nine in ten.", "r²SCAN, a meta-GGA": {"k_mesh": "4×4×4, shifted off Γ", "spin": "It was run without spin.", "outcome": "Each dopant gives 1 free electron to the host's conduction band, or 9.1×10²⁰ cm⁻³.", "undoped_gap_eV": 2.548, "gap_change_eV": 0.075, "conduction_edge": {"shift_eV": 0.029, "weight_kept_percent": 99, "on_the_dopant_percent": 0.0}, "valence_edge": {"shift_eV": -0.046, "weight_kept_percent": 97, "on_the_dopant_percent": 0.1}, "free_electrons": {"with_the_dopant": {"fermi_level_above_the_conduction_edge_eV": 0.31, "fermi_level_above_the_valence_edge_eV": 2.933, "optical_mass_in_electron_masses": 0.899, "unscreened_plasma_energy_eV": 1.18}, "undoped_in_a_uniform_background": {"gap_change_eV": 0.042, "fermi_level_above_the_conduction_edge_eV": 0.317, "optical_mass_in_electron_masses": 0.878, "unscreened_plasma_energy_eV": 1.2}, "undoped_with_rigid_bands": {"fermi_level_above_the_conduction_edge_eV": 0.317, "optical_mass_in_electron_masses": 0.876, "optical_mass_by_axis": {"across c": 0.613, "along c": 6.1}, "unscreened_plasma_energy_eV": 1.2, "states_at_the_fermi_level_per_eV_cm3": 5.3e+21}, "rigid_bands'_change_with_spin_orbit_coupling": {"fermi_level's_depth_eV": 0.0, "optical_mass_percent": 0}}, "band_at_the_fermi_surface": {"slope_over_the_undoped_band's": 0.97, "at_each_pair_of_k_points": [1.02, 0.97, 0.97, 0.97], "with_only_the_seven_nearest_put_down_to_the_array": 0.97, "with_the_array's_own_slowing": 0.96, "weight_kept_percent": 98, "on_the_dopant_percent": 0.0, "on_the_replaced_atom_when_undoped_percent": 0.1}, "scattering_potential_for_electrons_eV_ang3": 6.0}, "TASK, a meta-GGA made for band gaps": {"k_mesh": "4×4×4, shifted off Γ", "spin": "It was run without spin.", "outcome": "Each dopant gives 1 free electron to the host's conduction band, or 9.1×10²⁰ cm⁻³.", "undoped_gap_eV": 2.99, "gap_change_eV": 0.089, "conduction_edge": {"shift_eV": 0.039, "weight_kept_percent": 99, "on_the_dopant_percent": 0.0}, "valence_edge": {"shift_eV": -0.05, "weight_kept_percent": 97, "on_the_dopant_percent": 0.1}, "free_electrons": {"with_the_dopant": {"fermi_level_above_the_conduction_edge_eV": 0.296, "fermi_level_above_the_valence_edge_eV": 3.376, "optical_mass_in_electron_masses": 0.931, "unscreened_plasma_energy_eV": 1.16}, "undoped_in_a_uniform_background": {"gap_change_eV": 0.05, "fermi_level_above_the_conduction_edge_eV": 0.303, "optical_mass_in_electron_masses": 0.908, "unscreened_plasma_energy_eV": 1.18}, "undoped_with_rigid_bands": {"fermi_level_above_the_conduction_edge_eV": 0.302, "optical_mass_in_electron_masses": 0.909, "optical_mass_by_axis": {"across c": 0.637, "along c": 6.23}, "unscreened_plasma_energy_eV": 1.18, "states_at_the_fermi_level_per_eV_cm3": 5.5e+21}}, "band_at_the_fermi_surface": {"slope_over_the_undoped_band's": 0.98, "at_each_pair_of_k_points": [1.02, 0.97, 0.97, 0.97], "with_only_the_seven_nearest_put_down_to_the_array": 0.97, "with_the_array's_own_slowing": 0.97, "weight_kept_percent": 98, "on_the_dopant_percent": 0.0, "on_the_replaced_atom_when_undoped_percent": 0.0}, "scattering_potential_for_electrons_eV_ang3": 7.0}, "LAK, a meta-GGA made for gaps and bonding": {"k_mesh": "4×4×4, shifted off Γ", "spin": "It was run without spin.", "outcome": "Each dopant gives 1 free electron to the host's conduction band, or 9.1×10²⁰ cm⁻³.", "undoped_gap_eV": 2.745, "gap_change_eV": 0.071, "conduction_edge": {"shift_eV": 0.025, "weight_kept_percent": 99, "on_the_dopant_percent": 0.0}, "valence_edge": {"shift_eV": -0.046, "weight_kept_percent": 98, "on_the_dopant_percent": 0.1}, "free_electrons": {"with_the_dopant": {"fermi_level_above_the_conduction_edge_eV": 0.301, "fermi_level_above_the_valence_edge_eV": 3.117, "optical_mass_in_electron_masses": 0.926, "unscreened_plasma_energy_eV": 1.17}, "undoped_in_a_uniform_background": {"gap_change_eV": 0.041, "fermi_level_above_the_conduction_edge_eV": 0.308, "optical_mass_in_electron_masses": 0.905, "unscreened_plasma_energy_eV": 1.18}, "undoped_with_rigid_bands": {"fermi_level_above_the_conduction_edge_eV": 0.308, "optical_mass_in_electron_masses": 0.903, "optical_mass_by_axis": {"across c": 0.634, "along c": 6.05}, "unscreened_plasma_energy_eV": 1.18, "states_at_the_fermi_level_per_eV_cm3": 5.4e+21}}, "band_at_the_fermi_surface": {"slope_over_the_undoped_band's": 0.98, "at_each_pair_of_k_points": [1.02, 0.97, 0.97, 0.97], "with_only_the_seven_nearest_put_down_to_the_array": 0.97, "with_the_array's_own_slowing": 0.96, "weight_kept_percent": 98, "on_the_dopant_percent": 0.0, "on_the_replaced_atom_when_undoped_percent": 0.0}, "scattering_potential_for_electrons_eV_ang3": 5.0}, "no_result": {"HSE06": "It wasn't run in this cell."}, "agreement": "The methods agree on the number of free carriers. At the undoped lattice the gap widens in r²SCAN, TASK and LAK. Against the rigid bands', the optical mass changes by no more than 8% in r²SCAN, TASK and LAK."}, "run_times": ["PBEsol relaxation of a doped cell in VASP, 6 runs (96 atoms): 927 to 2,745 s each on 8 vCPUs (AMD EPYC, Intel Xeon).", "r²SCAN relaxation of a doped cell in VASP, 2 runs (96 atoms): 2,089 to 9,359 s each on 32 vCPUs (AMD EPYC, Intel Xeon).", "r²SCAN bands of the doped cell in VASP (96 atoms): 2,344 s on 32 vCPUs (Intel Xeon).", "r²SCAN stress of the doped cell in VASP (96 atoms): 2,622 s on 32 vCPUs (Intel Xeon).", "r²SCAN stress of the undoped cell in VASP (96 atoms): 2,787 s on 32 vCPUs (AMD EPYC).", "r²SCAN bands of the undoped cell in VASP (96 atoms): 1,508 s on 32 vCPUs (AMD EPYC).", "r²SCAN bands of the undoped cell with carriers in a uniform background in VASP (96 atoms): 1,446 s on 32 vCPUs (Intel Xeon).", "TASK bands of the doped cell in VASP (96 atoms): 3,826 s on 32 vCPUs (AMD EPYC).", "TASK bands of the undoped cell in VASP (96 atoms): 3,319 s on 32 vCPUs (AMD EPYC).", "TASK bands of the undoped cell with carriers in a uniform background in VASP (96 atoms): 8,910 s on 32 vCPUs (AMD EPYC).", "LAK bands of the doped cell in VASP (96 atoms): 1,763 s on 32 vCPUs (AMD EPYC).", "LAK bands of the undoped cell in VASP (96 atoms): 1,827 s on 32 vCPUs (AMD EPYC).", "LAK bands of the undoped cell with carriers in a uniform background in VASP (96 atoms): 1,691 s on 32 vCPUs (AMD EPYC)."]}